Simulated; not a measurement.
{"step": "CH4* → CH3* + H*", "face": "γ-TiAl(110)", "about": "Part of a network of reactions for the thermal atomic layer deposition of TiAl on itself. The slab was cut from the crystal at rev-vdW-DF2's lattice (a = 2.808, c = 4.064 Å), and is 8.4 Å thick, with its lowest 57% of atoms held and Al outermost. Its indices are those of the usual four-atom cell, whose a is √2 times that one. In rev-vdW-DF2 it had the lowest surface energy, by only 1 to 3%, of 8 endings of 5 low-index faces that aren't polar, each in its smallest cell, at chemical potentials midway between those of the film's equilibria with its two neighbouring solids. In rev-vdW-DF2's tests of this slab with Cl, CO and an adatom, a finer k-mesh than the energies' moved an energy of adsorption by up to 0.02 eV (1.3%), a wider cell (where the site was the same) by 0.02 eV (1.4%), and more held layers by 0.09 eV (6.0%), where the percentages are of those energies' mean size. The film is taken to be this form of the crystal, though it may grow in another, or be amorphous. The clean slab has no moment in rev-vdW-DF2, but r²SCAN+rVV10 has a magnetic state that is 5 meV an atom lower, which isn't used.", "method": "Plane-wave PAW DFT in our DFT code. rev-vdW-DF2 made the structures and vibrations, from starts that learned potentials proposed, and r²SCAN+rVV10, optB88-vdW and RPBE are single points on those structures. optB88-vdW is close kin to rev-vdW-DF2, so their agreement shows little, and RPBE has no dispersion, so it binds large fragments too weakly. A star marks what is adsorbed. Each fragment is alone in its cell on a clean face, where a film that grows is crowded and rough. Energies are electronic, with no zero-point energy unless they say so. The slab is Al48Ti36, with its lowest 48 atoms held, in a cell of 1.37 nm² by 25 Å, with a dipole correction. Its k-mesh is 2×2 shifted for structures and 3×3 for energies, which are extrapolated from a Gaussian smearing of 0.2 eV. Each energy had a search for lower electronic states. rev-vdW-DF2's also tested for a magnet, and the other methods have spin only where it found one. Wavenumbers are with the slab held still, so by the reduced mass the stretch of a bond to one of its atoms is too low, by up to about half where that atom is much the lighter. Reactants and products are each at their lowest found, and apart, from runs that aren't among those timed here. Free molecules and solids were relaxed in rev-vdW-DF2 too, in cells and meshes of their own, and each method has one cutoff for them and the slab. Atoms count as bonded within 1.22 times the sum of their covalent radii plus 0.1 Å, and hollows of different stacking aren't told apart.", "search": "The learned potential PET-MAD began 18 scans and 40 guesses with the bonds half made, and refined the lowest, which it also tried at 24 other places. Another learned potential climbed from 32 copies of the lowest tops. DFT tried 2 of the lowest paths, and a lower one may exist. Moves between sites and conformers are taken to be faster than the step. One calculator jumped between all these structures, which is the likely cause of any warning on its trajectory's energy.", "known_errors": ["Against 15 barriers of small molecules on Ru, Rh, Ir and NiAl, derived from measurements (three are those of functionals that match molecular beams, one of them RPBE), the mean absolute error was 0.41 eV (46% of the mean size) in rev-vdW-DF2, 0.50 (55%) in r²SCAN+rVV10, 0.35 (39%) in optB88-vdW and 0.16 (18%) in RPBE. On average rev-vdW-DF2 put the 7 from the gas 0.56 eV (77%) too low, the 5 splittings on the surface 0.29 eV (31%) too low and the 3 recombinations 0.28 eV (22%) too high. In rev-vdW-DF2, 29 differences between them of over 0.2 eV (0.87 on average) were 58% off, and 86% had the right sign. So rev-vdW-DF2 missed our pass mark (0.2 eV and 25%, with differences under 50% off and 85% right in sign). RPBE met it. Trends between faces are barely tested. No measured case had a halogen, a precursor or a large ligand, or was on Mo or a silicide.", "A random 162 steps were searched again on PET-MAD alone, about three times as hard and from another seed. In rev-vdW-DF2 its top was over 0.1 eV lower (about 14% of a typical barrier) in 24, and that much higher in 11. Only 10 of the lower ones were converged saddles that lead to the products, and those were at most 0.5 eV lower.", "As a test of the program alone, VASP made r²SCAN+rVV10 single points on the same structures for 1099 steps of smaller fragments without spin. Its barriers differed from our DFT code's by a mean 0.004 eV (0.6% of their mean size), and by at most 0.03."], "outcome": "The top is a saddle that was converged on DFT's forces, with a negative curvature along its mode. DFT relaxations from its two sides gave the structures before and after it. Those could stop at 0.05 eV/Å, so either may be a shelf and no true minimum.", "top_above_the_reactants_eV": {"rev-vdW-DF2": 1.5, "r²SCAN+rVV10": 1.52, "optB88-vdW": 1.56, "RPBE": 1.77, "range": "0.27 eV, 17% of their mean size (0.06 eV without RPBE)"}, "top_above_the_free_molecule_eV": {"rev-vdW-DF2": 1.39, "r²SCAN+rVV10": 1.41, "optB88-vdW": 1.42, "RPBE": 1.81, "range": "0.42 eV, 28% of their mean size (0.03 eV without RPBE)", "signs": "agree"}, "reaction_energy_eV": {"rev-vdW-DF2": 0.13, "r²SCAN+rVV10": 0.13, "optB88-vdW": 0.12, "RPBE": 0.36, "range": "0.24 eV, 130% of their mean size (0.01 eV without RPBE)", "signs": "agree"}, "rates": {"about": "By transition-state theory, at kT/h over the highest in free energy of the top and the two sides, with no tunnelling, diffusion or count of equivalent paths. Where two fragments meet, a constant is per site, and is to be multiplied by both coverages. The adsorbate's atoms vibrate harmonically on a rigid slab, with imaginary modes and those under 50 cm⁻¹ raised to that, which understates the entropy of what is loosely bound.", "°C": [200, 300, 400], "forward": {"rev-vdW-DF2_zero_point_change_to_the_top_eV": -0.15, "rev-vdW-DF2_prefactor_over_the_top_at_300_°C_per_s": "1.7e+10", "log10_rate_constant_per_s": {"rev-vdW-DF2": [-4.1, -1.6, 0.1], "r²SCAN+rVV10": [-4.4, -1.8, -0.1], "optB88-vdW": [-4.7, -2.2, -0.3], "RPBE": [-7.0, -4.0, -1.9], "range": [2.9, 2.4, 2.0], "range_without_RPBE": [0.6, 0.6, 0.4]}}, "backward": {"rev-vdW-DF2_zero_point_change_to_the_top_eV": -0.04, "rev-vdW-DF2_prefactor_over_the_top_at_300_°C_per_s": "2.0e+12", "log10_rate_constant_per_s": {"rev-vdW-DF2": [-1.9, 0.6, 2.4], "r²SCAN+rVV10": [-2.1, 0.4, 2.2], "optB88-vdW": [-2.7, 0.0, 1.8], "RPBE": [-2.3, 0.3, 2.1], "range": [0.8, 0.6, 0.6], "range_without_RPBE": [0.8, 0.6, 0.6]}}, "from_the_gas": {"about": "Of an ideal gas that is trapped at every collision, and then either leaves or takes this step, on 15 sites a nm².", "collisions_per_site_and_s_at_10_Pa": [20000.0, 18000.0, 17000.0], "log10_chance_per_collision": {"rev-vdW-DF2": [-15.7, -13.2, -11.4], "r²SCAN+rVV10": [-15.9, -13.4, -11.6], "optB88-vdW": [-16.0, -13.5, -11.6], "RPBE": [-20.1, -16.9, -14.6], "range": [4.4, 3.7, 3.2], "range_without_RPBE": [0.3, 0.3, 0.2]}}}, "in_rev-vdW-DF2": {"apart": {"CH4*": "no bond to the slab", "CH3*": "C to 1 Al", "H*": "H to 1 Al and 2 Ti"}, "along_the_path": {"before": {"eV_against_the_top_on_the_structures_mesh": -1.48, "parting_C1–H4_Å": 1.1, "bonded": "no bond to the slab"}, "top": {"eV_against_the_top_on_the_structures_mesh": 0.0, "parting_C1–H4_Å": 1.51, "bonded": "C to 1 Al; H to 1 Al"}, "after": {"eV_against_the_top_on_the_structures_mesh": -1.6, "parting_C1–H4_Å": 2.96, "bonded": "C to 1 Al; H to 1 Al and 2 Ti"}}, "at_the_top": {"bonds_to_the_slab_Å": {"C1–Al(s)": [2.21], "H4–Al(s)": [1.79]}, "own_bonds_Å": {"C1–H2": 1.11, "C1–H3": 1.1, "C1–H5": 1.1}, "bader_charge_e": -0.71, "bader_charges_e": {"C1": -0.47, "H2": 0.02, "H3": 0.02, "H4": -0.31, "H5": 0.02}, "work_function_eV": {"clean": 4.29, "with_it": 4.15}, "largest_move_of_a_slab_atom_Å": 0.18, "wavenumbers_cm-1": "1366i 110 130 170 332 529 676 905 1089 1326 1381 1387 2880 2989 3046", "structure_Å": "C1 0.00 0.00 2.05; H2 -0.99 -0.01 2.55; H3 0.53 0.91 2.35; H4 0.59 0.00 0.66; H5 0.55 -0.90 2.35; Al(s) -1.12 0.00 0.14"}}, "notes": ["No barrier was sought between the gas and its adsorbed state."], "notes_on_the_results": {"doubts": ["The minimum just after the top lies 0.23 eV below the products apart, so the way back from there is that much higher."]}, "run_times": ["a search for a fragment's poses with the learned potential PET-MAD (89 atoms): 77 s on 16 vCPUs (AMD EPYC).", "a search for a step's saddles with the learned potential PET-MAD (89 atoms): 1,681 s on 16 vCPUs (AMD EPYC).", "rev-vdW-DF2 search for a saddle and its ends in our DFT code, with the learned potential PET-MAD choosing the steps (89 atoms): 1,013 s on 16 vCPUs (Intel Xeon).", "rev-vdW-DF2 relaxation of a slab in our DFT code (84 atoms): 24 s on 16 vCPUs (AMD EPYC).", "rev-vdW-DF2 single point on a slab in our DFT code, with a search for lower electronic states, 3 runs (84 to 89 atoms): 22 to 324 s each on 16 vCPUs (AMD EPYC).", "r²SCAN+rVV10 single point on a slab in our DFT code, with a search for lower electronic states, 2 runs (84 to 89 atoms): 85 to 163 s each on 16 vCPUs (AMD EPYC).", "optB88-vdW single point on a slab in our DFT code, with a search for lower electronic states, 2 runs (84 to 89 atoms): 35 to 124 s each on 16 vCPUs (AMD EPYC, Intel Xeon).", "RPBE single point on a slab in our DFT code, with a search for lower electronic states, 2 runs (84 to 89 atoms): 26 to 32 s each on 16 vCPUs (AMD EPYC).", "searches for saddles and their ends with a learned potential, and not DFT (89 atoms): 51 s on one shared H100.", "rev-vdW-DF2 force constants of an adsorbate by finite differences in our DFT code (89 atoms): 1,869 s on 16 vCPUs (Intel Xeon)."]}